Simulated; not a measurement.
{"formula": "Zn2TiO4", "space_group": "Fd-3m", "property": "dielectric response", "method": {"name": "r²SCAN perturbation theory, at 0 K", "program": "dft", "known_error": "In our tests against measurements, in r²SCAN, electronic permittivities under 5, in transition metals' compounds, were typically 10% off (4 crystals), and static ones under 20 were 4% off (85, mostly measured at room temperature)."}, "notes": ["The indices and the reflectance, at normal incidence, hold well below the gap and above the vibrations, and the polarisability is by Clausius and Mossotti's relation.", "Tensors have x along a and y in the plane of a and b, and a Born tensor is that of the atom at its site's listed position, with a row for each direction of the field.", "The listed frequencies are harmonic, at Γ and transverse, with each degenerate set given once. Stability away from Γ wasn't calculated.", "The remaining notes are on the crystal's structure and ground state.", "In a wide-gap oxide of Ti, V, Nb, Ta, Mo or W, the gap in r²SCAN is typically 0 to 15% below the measured edge of absorption, by our tests."], "caution": "The crystal's structure or ground state is in some doubt; see the notes after the results.", "values": {"static_permittivity": 14.1, "electronic_permittivity": 4.59, "ionic_permittivity": 9.47, "refractive_index": 2.14, "principal_refractive_indices": [2.142, 2.142, 2.142], "birefringence": 0.0, "reflectance_below_the_gap": 0.132, "electronic_polarisability_Å3_per_formula_unit": 9.76, "static_permittivity_tensor": [[14.1, 0, 0], [0, 14.1, 0], [0, 0, 14.1]], "electronic_permittivity_tensor": [[4.59, 0, 0], [0, 4.59, 0], [0, 0, 4.59]], "born_charges_e": [{"site": "Zn", "mean": 2.57, "tensor": [[2.57, -0.29, -0.29], [-0.29, 2.57, -0.29], [-0.29, -0.29, 2.57]]}, {"site": "Ti", "mean": 3.97}, {"site": "O", "mean": -2.28, "tensor": [[-2.28, -0.72, -0.72], [-0.72, -2.28, -0.72], [-0.72, -0.72, -2.28]]}], "infrared_active_frequencies_cm-1": [167, 254, 317, 610], "permittivity_that_each_adds": [0.22, 6.05, 0.8, 2.4], "other_optical_frequencies_cm-1": [107, 169, 186, 236, 269, 287, 345, 459, 479, 597, 737, 763], "highest_polar_longitudinal_frequency_cm-1": 783}, "measured": ["Measured on Zn2TiO4 (alloy, Fd-3m): highest zone-centre phonon 721 cm⁻¹ (295 K, polarized Raman).", "Measured: refractive index 2.17 (at 589 nm).", "Measured on TiZn2O4 (alloy, Fd-3m): static permittivity 20 (dielectric resonator)."], "structure": {"origin_choice": 2, "cell": {"a": 8.436}, "sites": [["Zn", "16c", 0, 0, 0], ["Ti", "8b", 0.375, 0.375, 0.375], ["O", "32e", 0.2491, 0.2491, 0.2491]], "relaxed_in": "r²SCAN", "starting_structure": "a calculated one from the Open Quantum Materials Database"}, "ground_state": {"method": "r²SCAN", "program": "dft", "energy_above_hull_meV_per_atom": 52, "magnetic_order": "none"}, "notes_on_the_results": {"notes": ["Of the 9.47 that the ions add to the mean permittivity, 6.05 comes from the vibration at 254 cm⁻¹ (kinetic energy 58% Zn and 33% O), 2.40 from that at 610 cm⁻¹ (61% O and 38% Ti) and 0.80 from that at 317 cm⁻¹ (71% O, 15% Ti and 15% Zn). The lowest vibration that adds 0.1 or more is at 167 cm⁻¹ (73% Zn and 19% Ti), and adds 0.22. The polar vibrations' mean frequency, weighted by what each adds and taken over inverse squares, is 286 cm⁻¹.", "The lowest optical vibration's kinetic energy is 95% Zn, and the highest one's 100% O.", "The structure's symmetry forbids piezoelectricity.", "The remaining notes are on the crystal's structure and ground state.", "Another structure of this formula, a measured one (COD 1544334) in space group P4_322, lies 39 meV per atom below the crystal."]}, "run_times": {"this_property": ["r²SCAN DFPT Γ-point phonons, permittivity and Born charges with their ground state (14 atoms, 4×4×4 k-mesh, further k-points of its own for the field's response): 32 s on 16 vCPUs (Intel Xeon)."]}}